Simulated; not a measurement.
{"formula": "PbSn2GeTe4", "space_group": "P2/m", "property": "spin–orbit splittings at the band edges", "method": {"name": "r²SCAN with spin–orbit coupling", "program": "dft", "known_error": "In our tests on 11 semiconductors with no atom heavier than tellurium, r²SCAN's split-off energies were typically 5% under the measured ones (in Carrier and Wei, arXiv:cond-mat/0403409), while its gaps are usually too narrow, and its spin splittings have had only one test against measurement (Sakano et al., arXiv:1205.3005)."}, "notes": ["The bands, and so the gap, were made self-consistent with spin–orbit coupling, with no atom moved.", "The crystal has an inversion, which with time reversal keeps every level twofold, so no band's spins are split.", "Coordinates of k are in the reciprocal axes of the conventional cell.", "The remaining notes are on the crystal's structure and ground state.", "The ground state's two gaps alone don't show whether spin–orbit coupling has inverted the bands.", "Without spin–orbit coupling, the gap in r²SCAN+rVV10 of a compound of Pb, Bi or Po can be far wider than the real one, as it is in PbTe and Bi₂Te₃."], "caution": "Some of these results are doubtful; see the notes after them.", "values": {"r²SCAN_gap_without_the_coupling_eV": 0.14, "r²SCAN_gap_with_the_coupling_eV": 0.07, "valence_top_at": "near k = (0, 0, 0.03)", "conduction_bottom_at": "zone-boundary point k = (0.5, 0.5, −0.5)", "valence_spin_splitting_meV": 0, "valence_spin_splitting_coefficient_α_eV_Å": 0, "conduction_spin_splitting_meV": 0, "conduction_spin_splitting_coefficient_α_eV_Å": 0}, "structure": {"cell": {"a": 7.684, "b": 4.438, "c": 7.716, "beta": 109.43}, "sites": [["Pb", "1a", 0, 0, 0], ["Sn", "1e", 0.5, 0.5, 0], ["Sn", "1g", 0.5, 0, 0.5], ["Ge", "1f", 0, 0.5, 0.5], ["Te", "2m", 0.2412, 0, 0.7358], ["Te", "2n", 0.2496, 0.5, 0.2615]], "relaxed_in": "r²SCAN+rVV10", "starting_structure": "a calculated one from the Alexandria database"}, "ground_state": {"method": "r²SCAN+rVV10", "program": "dft", "energy_above_hull_meV_per_atom": 37, "magnetic_order": "none"}, "notes_on_the_results": {"notes": ["In so narrow a gap the coupling may have inverted the bands, which this calculation doesn't check.", "Without the coupling, the conduction edge at Γ has three levels within 72 meV. With it, the second pair of levels there lies 102 meV higher than the first, and the third 278 meV higher. The closest fit to one threefold level has a split-off energy of 184 meV. That doesn't count as a value, since the fit misses one of the levels by 68 meV.", "Without the coupling, the valence edge isn't a threefold level that lies clear of the other bands, so it gets no split-off energy."]}, "run_times": {"this_property": ["r²SCAN single point, 2 runs (8 atoms): 8 s (36 k-points) and 15 s (144 k-points) on 4 vCPUs (Intel Xeon).", "r²SCAN single point with band energies (8 atoms, 96 k-points, bands at 134 k-points): 16 s on 16 vCPUs (Intel Xeon).", "r²SCAN single point with band energies, 2 runs (8 atoms, 96 k-points): 13 s (bands at 10 k-points) and 14 s (bands at 20 k-points) on 4 vCPUs (Intel Xeon).", "r²SCAN+SOC single point with band energies (8 atoms, 54 k-points, with a search for the band edges over many further k-points): 18 s on 16 vCPUs (Intel Xeon).", "Together these used 12 vCPU-minutes."]}}